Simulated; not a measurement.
{"formula": "ZnNi(CN)4", "space_group": "P4_2/mcm", "property": "lattice thermal conductivity", "of": {"temperature_K": 300}, "method": {"name": "the phonons' Boltzmann equation with three-phonon, four-phonon and isotope scattering, and wave-like tunnelling between branches, on forces from r²SCAN", "program": "The DFT code, phono3py 4.13 and FourPhonon 1.3, with our own scripts for the force constants", "known_error": "In our tests near 300 K, some in PBEsol, crystals that were too anharmonic for this method or had imaginary modes came out at 0.3 to 4 times the measured value."}, "notes": ["The crystal is taken as perfectly ordered, and any mixing of its elements on one kind of site, as in a solid solution, would usually lower the conductivity, and greatly if their masses differ widely.", "Wavevectors q are in the reciprocal axes of the conventional cell.", "The remaining notes are on the crystal's structure and ground state.", "The gap in r²SCAN is typically 20 to 30% too narrow, by our tests."], "caution": "Some of these results are doubtful; see the notes after them.", "values": {"conductivity_W_per_m_K": null}, "structure": {"cell": {"a": 5.231, "c": 12.982}, "sites": [["Zn", "2b", 0, 0, 0.25], ["Ni", "2c", 0.5, 0.5, 0], ["C", "8o", 0.3242, 0.3242, 0.0989], ["N", "8o", 0.2108, 0.2108, 0.1603]], "relaxed_in": "r²SCAN", "starting_structure": "a calculated one from the Open Quantum Materials Database"}, "ground_state": {"method": "r²SCAN", "program": "dft", "energy_above_hull_meV_per_atom": 239, "magnetic_order": "none"}, "notes_on_the_results": {"notes": ["The conductivity isn't settled, since the calculation gives its phonons a mean width of 23.0% of their frequencies, counting none as over 100%, which is too wide for the method, whose limit is 8%. That width may be the method's error, since the crystal has stiff bonds, with phonons up to 2272 cm⁻¹, and where such bonds swing, as in a molecular ion, this method can overstate four-phonon scattering. Without four-phonon scattering, whose calculated rates are unsure once they are so high, the mean width would be 3.3%. The fitted force constants give no imaginary phonon.", "The solution itself came to 1.19 W/(m K), as a mean over directions. That and the figures below may be far off, and count as no values. In our tests, crystals that were too anharmonic mostly came out at 0.4 to 0.9 times their measured conductivities, but CuI at 4 times. The force constants were fitted to the forces in 64 randomly displaced supercells, with Born charges found by perturbation theory with r²SCAN.", "By direction, the solution came to 0.97 W/(m K) in the plane of a and b, and 1.64 along c.", "The heat capacity is 1.65 MJ/(m³ K). In displacements as large as classical thermal motion's, the cubic forces are 16% of the harmonic ones. The strongest bonds set that figure, which says little of a loosely held atom. Over all the modes, most of which carry little heat, the phonons' widths are on average 23.0% of their frequencies, and would be 3.3% without four-phonon scattering. Four-phonon collisions make 63% of the scattering of those that carry the heat.", "Half of the heat is carried by phonons below 70 cm⁻¹, and nine tenths below 174, in a spectrum that reaches 2272 and whose widest gap runs from 600 to 2226. Half is carried by free paths of over 1.9 nm, in modes that hold 3.3% of the heat capacity. Half is carried by phonons that are faster than 2.3 km/s, and half by those that live longer than 0.72 ps. These medians follow whichever modes still carry the heat, so more scattering can raise them.", "By frequency, in steps of 20 cm⁻¹ from zero, the shares of the heat are 12, 24, 10, 13, 11, 6, 5, 5, 7 and 4%, with 4% above 200. By branch, counted from the lowest at each wavevector, the first 6 carry 14, 16, 12, 3, 10 and 7%, and the other 54 together 38%.", "These are the 8 modes with the largest shares of the heat on this mesh of 405 wavevectors, each with its number of equivalent wavevectors, its frequency, speed and lifetime, and their joint share: branch 3 at q = (1/9, 0, 1/5), ×8, 45 cm⁻¹, 4.2 km/s, 1.9 ps, 2.9%; branch 2 at q = (1/9, 0, 1/5), ×8, 19 cm⁻¹, 2.4 km/s, 5.4 ps, 2.5%; branch 1 at q = (1/9, 0, 0), ×4, 6 cm⁻¹, 1.6 km/s, 18 ps, 2.4%; branch 3 at q = (1/9, 0, 0), ×4, 32 cm⁻¹, 3.7 km/s, 3.1 ps, 2.4%; branch 3 at q = (0, 0, 1/5), ×2, 38 cm⁻¹, 7.4 km/s, 2.5 ps, 2.4%; branch 2 at q = (1/9, 0, 0), ×4, 17 cm⁻¹, 2.3 km/s, 8.2 ps, 2.3%; branch 5 at q = (4/9, 1/9, 2/5), ×16, 86 cm⁻¹, 4.5 km/s, 0.72 ps, 1.6%; branch 6 at q = (2/9, 2/9, 1/5), ×8, 71 cm⁻¹, 5.4 km/s, 0.94 ps, 1.5%. The modes nearest Γ also stand for the longer waves that the mesh misses, so their shares, and those of the lowest frequencies, depend on the mesh. The four-phonon rates are sampled at random, so the lifetime and share of a mode that is scattered mostly that way can be far off.", "It would be 101% higher without four-phonon scattering, the same with one isotope of each element, and the same by relaxation times, which treat every collision as resisting the flow. Tunnelling between modes gives 63% of it, or 0.75 W/(m K), which is left out of the shares of the heat above. Our own correction for the longest sound waves, which phono3py's mesh samples poorly, gives 3% of the conductivity. In grains of 100 nm, whose walls scatter every phonon, it is 1.17 W/(m K), or 98% as much. Of the heat in those grains, tunnelling aside, half is carried below 71 cm⁻¹ and nine tenths below 176, and the lowest three branches carry 40%. With the bulk crystal's tunnelling, the conductivity within such a grain is 0.95 W/(m K) along a, 0.95 along b and 1.62 along c. Tunnelling isn't calculated again for the mean values without four-phonon scattering, with one isotope of each element and in grains, but is held at 0.75 W/(m K).", "By the fitted force constants, the lowest optical mode at Γ is 54 cm⁻¹, moving the atoms mostly perpendicular to c, with 53% of its kinetic energy on Ni, 24% on C, 12% on Zn and 11% on N; and the lowest mode of the waves that double the cell, at Z, is 12 cm⁻¹, moving the atoms mostly perpendicular to c, with 37% of its kinetic energy on Zn, 28% on N, 18% on C and 16% on Ni. Under 40 cm⁻¹ the fit can be off by tens of cm⁻¹, and can hide a weak instability.", "At 300 K its phonons are strongly damped. Heat then also shifts their frequencies, which is left out, and can change the value by a third or more. The widths and the four-phonon share may be too high, and the conductivity too low, since the crystal has stiff bonds, with phonons up to 2272 cm⁻¹, and where such bonds swing, as in a molecular ion, this method can overstate four-phonon scattering.", "Its harmonic spectrum, by frozen waves, leaves it unsettled whether any mode is imaginary. The lowest came out at 3i cm⁻¹ at Z."]}, "run_times": {"this_property": ["Drawing of randomly displaced supercells: 2 s on 4 vCPUs (AMD EPYC).", "r²SCAN single point, 36 runs: from 14 s (60 atoms, 2 k-points) to 34 s (80 atoms, 2 k-points) on 4 vCPUs (AMD EPYC), summing to 14 min.", "r²SCAN single point, 32 runs: from 9 s (100 atoms, 2 k-points) to 27 s (100 atoms, 2×2×2 k-mesh) on 16 vCPUs, summing to 7.7 min.", "r²SCAN DFPT permittivity and Born charges with their ground state (20 atoms, 32 k-points, further k-points of its own for the field's response): 9 s on 16 vCPUs (AMD EPYC).", "phono3py and FourPhonon, phonon Boltzmann transport with three-phonon scattering and randomly sampled four-phonon processes, after a fit of force constants to given forces (20 atoms, 405 three-phonon q-points): 4.1 min on 16 vCPUs (AMD EPYC).", "Together these used 4.1 vCPU-hours."]}}